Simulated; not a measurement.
{"formula": "Ni2IrTe6", "space_group": "C2/m", "property": "plasma frequency and Fermi velocity", "method": {"name": "r²SCAN+rVV10", "program": "The DFT code and BoltzTraP2 26.3.1", "known_error": "In our tests on 28 metals, its plasma frequencies missed the measured ones by 13% in the median and were mostly too high, most of all in the magnets Fe and FeSn, at 1.7 and 2.6 times the measured."}, "notes": ["BoltzTraP2 interpolated the bands from 2034 irreducible k-points. The sums over the Fermi surface are at 300 K, without spin–orbit coupling. The plasma frequency is Drude's, unscreened. All electrons are taken to have one mean free path λ, which isn't calculated. Correlations that make electrons heavier are left out."], "values": {"plasma_frequency_eV": 3.31, "rms_fermi_velocity_1e5_m_per_s": 5.55, "resistivity_times_mean_free_path_1e-16_ohm_m2": 27.6, "lowest_plasma_frequency_eV": 2.67, "highest_plasma_frequency_eV": 3.6, "resistivity_times_mean_free_path_along_best_axis_1e-16_ohm_m2": 23.6, "resistivity_times_mean_free_path_along_worst_axis_1e-16_ohm_m2": 38.5}, "structure": {"cell": {"a": 20.226, "b": 3.906, "c": 5.317, "beta": 90.69}, "sites": [["Ni", "4i", 0.3321, 0, 0.0053], ["Ir", "2a", 0, 0, 0], ["Te", "4i", 0.1148, 0, 0.2378], ["Te", "4i", 0.2208, 0, 0.7606], ["Te", "4i", 0.4449, 0, 0.2605]], "relaxed_in": "r²SCAN+rVV10", "starting_structure": "a calculated one from the Alexandria database"}, "ground_state": {"method": "r²SCAN+rVV10", "program": "dft", "energy_above_hull_meV_per_atom": 3, "magnetic_order": "none"}, "notes_on_the_results": {"notes": ["The plasma frequency is 3.60 eV along b, 3.57 at 11° from the normal to the bc plane and 2.67 at 11° from c, with a root mean square of 3.31. On their own k-mesh, these sums have 0.32 states per eV and atom at the Fermi level.", "The resistivity times λ is 23.6 × 10⁻¹⁶ Ω m² at 13° from the normal to the bc plane, 24.6 along b and 38.5 at 13° from c, with a harmonic mean of 27.6."]}, "run_times": {"this_property": ["r²SCAN+rVV10 single point with band energies, 8 runs (9 atoms, 200 k-points): from 11 s (bands at 112 k-points) to 35 s (bands at 1,017 k-points) on 16 vCPUs (AMD EPYC), summing to 3.0 min.", "BoltzTraP2, band interpolation and Boltzmann transport, 4 runs (9 atoms, 6 bands): from 5 s (112 irreducible k-points) to 20 s (2,034 irreducible k-points) on 4 vCPUs (AMD EPYC), summing to 37 s.", "Together these used 50 vCPU-minutes."]}}